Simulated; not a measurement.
{"material": "amorphous Si₅₂B₄₈ oxide", "nominal_atomic_percent": {"B": 17.39, "O": 63.77, "Si": 18.84}, "how_its_cells_were_made": "The learned potential PET-MAD-S 1.6 cooled 6 melts of about 101 atoms (starting temperature 4300 to 4500 K) at 120 K/ps, with its pressure corrected to DFT's, to 45% of their starting temperature, and then to 300 K in a few ps. VASP, in r²SCAN+rVV10 without spin, then relaxed each glass's atoms and volume at 0 K. Springs kept the hot anions from pairing. So fast a quench leaves more disorder than a real glass has, and the composition may really crystallise or unmix.", "caution": "Some of these results are doubtful; see the notes after them.", "cell": "Number 3 of 6. One cell's values scatter about the glass's.", "atoms_in_the_cell": {"B": 16, "O": 62, "Si": 19}, "structure": {"method": "A learned potential's quench, last relaxed in r²SCAN+rVV10 by our DFT code.", "cubic_cell_side_angstrom": 10.863, "positions_angstrom": {"B": [[1.56, 7.31, 5.66], [10.69, 9.4, 2.24], [2.7, 5.8, 1.52], [5.52, 6.63, 1.86], [9.56, 10.81, 8.11], [10.1, 0.85, 2.93], [0.31, 6.5, 9.47], [3.43, 10.2, 7.75], [5.38, 5.51, 8.39], [1.04, 10.42, 8.03], [1.53, 8.98, 3.82], [2.54, 1.67, 1.41], [6.45, 10.48, 10.71], [3.28, 2.72, 8.52], [7.7, 8.83, 6.21], [9.59, 5.07, 3.07]], "O": [[0.24, 7.02, 5.76], [10.03, 10.59, 2.15], [3.45, 5.46, 0.41], [6.6, 9.9, 9.47], [4.97, 8.11, 5.22], [2.52, 4.89, 2.53], [1.6, 2.67, 1.55], [4.46, 10.06, 6.89], [10.57, 6.91, 8.31], [7.27, 2.32, 9.63], [6.84, 6.57, 4.11], [4.45, 2.4, 8.43], [1.26, 3.15, 4.09], [9.22, 3.82, 0.52], [6.8, 9.8, 5.82], [2.64, 1.06, 0.2], [1.2, 7.37, 10.01], [2.46, 6.65, 6.45], [2.0, 3.06, 8.51], [4.7, 10.6, 4.29], [3.68, 10.44, 9.07], [4.64, 6.86, 2.89], [3.36, 1.27, 2.45], [9.24, 9.97, 9.13], [9.54, 1.98, 2.45], [2.34, 9.86, 3.15], [7.85, 8.49, 7.56], [6.44, 5.68, 7.53], [10.78, 0.86, 4.12], [5.8, 5.35, 1.46], [2.08, 7.01, 1.6], [0.14, 8.76, 1.08], [8.11, 8.01, 10.41], [2.13, 10.1, 7.27], [8.46, 8.24, 5.22], [0.74, 2.2, 6.38], [10.71, 10.6, 7.4], [8.7, 0.95, 7.74], [2.45, 0.93, 4.89], [7.13, 9.99, 0.94], [8.89, 5.77, 6.61], [6.04, 7.68, 1.18], [0.31, 4.69, 7.15], [0.07, 5.28, 10.05], [7.83, 3.42, 7.32], [10.8, 4.69, 2.54], [8.48, 4.29, 2.9], [8.47, 5.16, 9.17], [4.12, 5.45, 7.89], [9.47, 6.26, 3.72], [7.16, 2.46, 1.39], [5.59, 5.43, 9.72], [5.67, 0.71, 0.03], [9.78, 2.94, 9.03], [8.27, 8.11, 2.42], [4.58, 5.55, 5.21], [1.13, 10.63, 9.38], [0.23, 8.86, 3.44], [5.03, 3.23, 0.14], [2.07, 8.25, 4.83], [2.59, 9.26, 0.28], [2.69, 4.04, 6.23]], "Si": [[6.28, 2.2, 0.04], [2.54, 10.57, 10.21], [7.89, 5.02, 7.65], [4.93, 4.83, 0.2], [1.51, 8.09, 0.54], [10.43, 6.11, 6.92], [7.94, 9.02, 9.11], [3.51, 5.43, 6.4], [8.27, 7.33, 3.89], [1.31, 3.84, 2.66], [9.63, 4.3, 9.92], [8.36, 2.36, 8.43], [1.06, 1.74, 4.86], [5.26, 6.77, 4.39], [5.21, 9.68, 5.54], [3.27, 0.22, 3.69], [8.58, 3.09, 1.8], [7.47, 8.4, 1.03], [1.39, 3.52, 7.04]]}}, "density": {"method": "The volume that VASP's r²SCAN+rVV10 gave after the learned potential's quench.", "known_error": "It was 4% from the measured density (root mean square) in 45 oxide glasses and dense films.", "g_per_cm3": 2.2}, "thermal_conductivity": {"method": "Calculated by the harmonic theory of Allen and Feldman, in r²SCAN+rVV10 without spin, by our plane-wave PAW DFT code. That relaxed the cell's atoms again at its volume, to 0.003 eV/Å, and found its force constants by perturbation theory, at 500 eV and Γ. They were interpolated to 4×4×4 wavevectors, with the long-ranged forces of the Born charges. A mode's diffusivity sums its couplings to the others by the heat flux, and we gave that sum's delta function a Gaussian's standard deviation of 1.8 meV, which is four spacings of the lower half of the modes. The modes have Bose–Einstein statistics, and the structure is frozen at every temperature. Anharmonicity, the long free paths of sound waves, any electrons' heat and a film's interfaces are left out.", "known_error": "It usually reads low, and it failed its check on films. For about 55 bulk oxide glasses at room temperature, it gave a median 0.8 of the measured value, and 0.65 to 1.1 for eight in ten. About a quarter of those were measured as diffusivities, which we multiplied by our own heat capacities. For 19 oxide and nitride films the median was 0.8 too, but that range was 0.5 to 1.6, and it predicted the changes between one laboratory's films no better than assuming none. In–Zn and In–Ga–Zn oxides read 0.45 to 0.75, and no oxide of Hf or Zr could be checked. Other temperatures are nearly unchecked, and the cold values can be much lower still, as Si₃N₄'s was at 100 K.", "at_300_k_w_per_m_k": 0.742, "along_x_y_and_z_at_300_k_w_per_m_k": [0.648, 0.749, 0.83], "by_temperature_w_per_m_k": {"100 K": 0.37, "150 K": 0.506, "200 K": 0.606, "250 K": 0.682, "300 K": 0.742, "400 K": 0.831, "500 K": 0.893, "600 K": 0.936}}, "dielectric_response": {"method": "Perturbation theory in r²SCAN+rVV10 by our DFT code, on a shifted 2×2×2 mesh, with the ions' part from the harmonic modes at Γ. One soft mode can dominate that part in a cell.", "known_error": "These weren't themselves checked against measurements. In 356 oxide cells both constants were a median 2% above those of a method in VASP, whose static constant erred by about 25% against measured oxides. That one was 1.6 to 1.8 times too high for five of nine films with much La or Zr, and only 0.4 to 0.6 of the four highest measured constants, those of Nb₂O₅, SrTa₂O₆, LaLuO₃ and a bismuth borate.", "electronic_dielectric_constant": 2.22, "static_dielectric_constant": 3.83, "mean_born_charges_e": {"B": 2.18, "O": -1.56, "Si": 3.24}}, "notes_on_the_results": {"caution": ["In this cell, as last relaxed in r²SCAN+rVV10 by our DFT code, boron has only two neighbours within 2 Å at 1 of 16 sites. The learned potential's fast quench often leaves such atoms, which a real glass needn't have. In r²SCAN+rVV10, cells with them typically have a harmonic mode at 1,800 to 2,100 cm⁻¹, which cells without them lack."]}, "run_times": ["r²SCAN+rVV10 relaxation, perturbation theory with a field and Allen–Feldman sums in our DFT code (97 atoms): 386 s on 16 vCPUs (AMD EPYC)."]}